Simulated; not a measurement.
{"formula": "ScTiPt6", "space_group": "P4/mmm", "property": "relaxed structure and formation energy", "method": {"name": "r²SCAN", "program": "our DFT code", "known_error": "On alloys and other crystals with few anions or none in our tests, it missed measured formation enthalpies by 0.05 eV per atom and volumes by 1.5% on average. Its competing phases and elements may have used one too. Put on one zero, their energies agreed within 0.13 meV per atom in nine of ten, but about one magnetic run in fifty ended in another state."}, "notes": ["A learned potential took the relaxation's first steps, and DFT finished it. No distortion of lower symmetry was looked for, except any that an order of spins or orbitals brings, so the crystal may be unstable against one.", "The values with spin–orbit coupling rest on a further run, with no atom moved. All the others leave it out. In our tests on six compounds, our DFT code and VASP differed by 0.01 eV per atom on average in the coupling's effect on the formation energy.", "The hull is built from a list of measured and predicted phases of these elements, in the same method. Most of those were relaxed by a learned potential and then loosely by DFT, which in a few left the potential's cell as it was.", "In our tests the cohesive energies of 22 transition metals missed by 0.4 eV per atom on average, and a compound carries its elements' errors in proportion.", "The states at the Fermi level are averaged over about 0.1 eV.", "A label such as Pt1 counts that element's sites, in the structure's order.", "The formation energy is relative to hcp Sc (ferromagnetic in r²SCAN, unlike the real metal; the moments lower that metal by about 40 meV per Sc atom), ω-Ti (lower in r²SCAN than its usual form) and fcc Pt.", "Our list of phases has no other structure of this formula, so none was compared."], "structure": {"cell": {"a": 3.948, "c": 7.898}, "sites": [["Sc", "1a", 0, 0, 0], ["Ti", "1b", 0, 0, 0.5], ["Pt", "1c", 0.5, 0.5, 0], ["Pt", "1d", 0.5, 0.5, 0.5], ["Pt", "4i", 0, 0.5, 0.2574]], "relaxed_in": "r²SCAN", "before_relaxation": {"source": "a calculated one from the Alexandria database", "space_group": "P4/mmm", "cell": {"a": 3.977, "c": 7.961}, "sites": [["Sc", "1a", 0, 0, 0], ["Ti", "1b", 0, 0, 0.5], ["Pt", "1c", 0.5, 0.5, 0], ["Pt", "1d", 0.5, 0.5, 0.5], ["Pt", "4i", 0, 0.5, 0.2574]]}}, "values": {"formation_energy_eV_per_atom": -1.042, "energy_above_hull_meV_per_atom": 0, "cohesive_energy_eV_per_atom": 6.39, "band_gap_eV": 0.0, "states_at_fermi_level_per_eV_per_atom": 0.43, "unenhanced_sommerfeld_coefficient_mJ_per_K2_per_mol_of_atoms": 1.02, "density_g_per_cm3": 17.04, "volume_Å3_per_atom": 15.39, "magnetic_order": "none", "formation_energy_with_spin_orbit_eV_per_atom": -1.016, "band_gap_with_spin_orbit_eV": 0.0, "states_at_fermi_level_with_spin_orbit_per_eV_per_atom": 0.48, "dimensions_of_bonding": 3, "is_polar": false, "nearest_neighbours_Å": {"Pt–Pt": 2.75, "Ti–Pt": 2.75, "Sc–Pt": 2.79}, "neighbours": {"Sc": "12 Pt (4 at 2.79 and 8 at 2.83 Å) [cuboctahedron]", "Ti": "12 Pt (8 at 2.75 and 4 at 2.79 Å) [cuboctahedron]", "Pt1": "4 Sc at 2.79 Å and 8 Pt at 2.83 Å [cuboctahedron]", "Pt2": "8 Pt at 2.75 Å and 4 Ti at 2.79 Å [cuboctahedron]", "Pt3": "2 Ti at 2.75 Å, 8 Pt (2 at 2.75, 4 at 2.79 and 2 at 2.83 Å) and 2 Sc at 2.83 Å [cuboctahedron]"}, "shortest_distances_of_other_pairs_Å": {"Sc–Sc": 3.95, "Ti–Ti": 3.95, "Sc–Ti": 3.95}, "lowest_mixture_of_other_formulas": [{"formula": "ScTi2Pt9", "space_group": "P4/mmm", "share_of_atoms": 0.5, "formation_energy_eV_per_atom": -1.007, "structure_is_from": "Alexandria"}, {"formula": "Sc2TiPt9", "space_group": "P4/mmm", "share_of_atoms": 0.5, "formation_energy_eV_per_atom": -1.069, "structure_is_from": "Alexandria"}], "energy_above_that_mixture_meV_per_atom": -4}, "notes_on_the_results": {"notes": ["The relaxed crystal is itself among the listed phases, one from Alexandria.", "No lower state came from starting with parallel spins."]}, "run_times": {"relaxation_and_ground_state": ["The learned potential PET-MAD, first guess at the structure, which DFT may not use (8 atoms): 14 s on 4 vCPUs (Intel Xeon).", "Our DFT code, r²SCAN single point, 5 runs (8 atoms): from 9 s (294 k-points, light settings) to 17 s (810 k-points) on 4 vCPUs (AMD EPYC), summing to 62 s.", "Our DFT code, r²SCAN relaxation (8 atoms, 294 k-points, 4 steps): 14 s on 4 vCPUs (AMD EPYC).", "Our DFT code, r²SCAN single point with band energies (8 atoms, 384 k-points, bands at 186 k-points): 22 s on 4 vCPUs (AMD EPYC).", "Our DFT code, r²SCAN single point with density of states (8 atoms, 144 k-points, 1,152-point k-mesh for the density of states): 16 s on 4 vCPUs (AMD EPYC).", "Our DFT code, r²SCAN+SOC single point with density of states (8 atoms, 144 k-points, 1,152-point k-mesh for the density of states): 17 s on 16 vCPUs (AMD EPYC).", "Together these used 13 vCPU-minutes."]}}